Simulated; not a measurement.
{"formula": "KCoF3", "space_group": "Pm-3m", "property": "the optical frequencies, with the atoms that move in each", "method": {"name": "lattice dynamics at Γ, starting from the crystal as relaxed in r²SCANh", "program": "our DFT code", "run_in": "r²SCANh", "as_run": ["Our DFT code calculated the vibrations at Γ from displacements in r²SCANh, for the relaxed crystal, in its magnetic order and averaged over that order's domains. The force constants come from a coarser k-mesh than usual, on which soft polar vibrations come out too soft."], "in_general": "The harmonic frequencies at the zone centre of the primitive cell are calculated in the ground state's own method and magnetic order, for a metal or an insulator. They leave out the longitudinal shift, anharmonicity and the rest of the zone, so they can't show that a crystal is stable. Against 15 or more crystals' measurements, r²SCAN's and HSE06's highest frequency was typically 2 or 3% off, more if soft. Our DFT code gives the force constants, or VASP the forces on displaced atoms, from which our own scripts take them. The scripts impose the crystal's symmetry and the acoustic sum rule, and find the modes."}, "notes": ["Our DFT code calculated the vibrations at Γ from displacements in r²SCANh, for the relaxed crystal, in its magnetic order and averaged over that order's domains. The force constants come from a coarser k-mesh than usual, on which soft polar vibrations come out too soft."], "values": {"lowest_optical_vibration_at_Γ_in_cm⁻¹": 130, "highest_vibration_at_Γ_without_the_longitudinal_shift_in_cm⁻¹": 445}, "structure": {"cell": {"a": 4.048}, "sites": [["K", "1a", 0, 0, 0], ["Co", "1b", 0.5, 0.5, 0.5], ["F", "3c", 0, 0.5, 0.5]], "relaxed_in": "r²SCANh", "starting_structure": "a measured one from the Crystallography Open Database"}, "notes_on_the_results": {"notes": ["Optical vibrations at Γ in cm⁻¹, each with the element that has the largest share of its kinetic energy: 130 (×3, 75% K), 172 (×3, 100% F), 222 (×3, 65% F), 445 (×3, 84% F).", "Each element's frequency in cm⁻¹, if one of its atoms moved in every primitive cell, all in step, with the other atoms held, as a root mean square over sites and directions: K 113, Co 223 and F 277. The root mean square of all the frequencies at Γ, with the three acoustic ones as zero, is 242 cm⁻¹."]}, "run_times": {"this_calculation": ["Our DFT code, r²SCANh finite-difference Γ-point phonons with their ground state (10 atoms, 3×3×3 k-mesh, spin-polarised): 8.1 min on 16 vCPUs (AMD EPYC)."]}}